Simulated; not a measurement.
{"formula": "Ti3AuIn2", "space_group": "P4/mmm", "property": "relaxed structure and formation energy", "method": {"name": "r²SCAN", "program": "dft", "known_error": "On alloys and other crystals with few anions or none in our tests, it missed measured formation enthalpies by 0.05 eV per atom and volumes by 1.5% on average. Its competing phases and elements may have used any of our builds. Put on one zero, their energies agreed within 0.13 meV per atom in nine of ten, but about one magnetic run in fifty ended in another state."}, "notes": ["A learned potential took the relaxation's first steps, and DFT finished it. No distortion of lower symmetry was looked for, except any that an order of spins or orbitals brings, so the crystal may be unstable against one.", "The hull is built from a list of measured and predicted phases of these elements, in the same method. Most of those were relaxed by a learned potential and then loosely by DFT, which in a few left the potential's cell as it was.", "In our tests the cohesive energies of 22 transition metals missed by 0.4 eV per atom on average, and a compound carries its elements' errors in proportion.", "The states at the Fermi level are averaged over about 0.1 eV.", "A label such as Ti1 counts that element's sites, in the structure's order.", "The formation energy is relative to ω-Ti (lower in r²SCAN than its usual form), fcc Au and tetragonal In.", "Our list of phases has no other structure of this formula, so none was compared.", "r²SCAN can give a metal moments that are too large, or that the real one lacks, and can choose the wrong order."], "values": {"formation_energy_eV_per_atom": -0.331, "energy_above_hull_meV_per_atom": 23, "cohesive_energy_eV_per_atom": 4.04, "band_gap_eV": 0.0, "states_at_fermi_level_per_eV_per_atom": 0.45, "unenhanced_sommerfeld_coefficient_mJ_per_K2_per_mol_of_atoms": 1.05, "density_g_per_cm3": 8.51, "volume_Å3_per_atom": 18.54, "magnetic_order": "ferrimagnetic", "kind_of_order_is_decided_in_this_method": true, "net_moment_μB_per_formula_unit": 0.83, "dimensions_of_bonding": 3, "is_polar": false, "nearest_neighbours_Å": {"Ti–Au": 2.84, "In–In": 2.97, "Ti–Ti": 2.97}, "neighbours": {"Ti1": "4 Ti at 2.97 Å and 8 In at 3.03 Å [cuboctahedron]", "Ti2": "4 Au at 2.84 Å, 4 Ti at 2.97 Å and 4 In at 3.04 Å [cuboctahedron]", "Au": "8 Ti at 2.84 Å and 4 Au at 2.97 Å [cuboctahedron]", "In": "4 In at 2.97 Å and 8 Ti (4 at 3.03 and 4 at 3.04 Å) [cuboctahedron]"}, "lowest_mixture_of_other_formulas": [{"formula": "Ti2AuIn", "space_group": "I4/mmm", "share_of_atoms": 0.667, "formation_energy_eV_per_atom": -0.399, "structure_is_from": "our own calculations"}, {"formula": "TiIn", "space_group": "P4/mmm", "share_of_atoms": 0.333, "formation_energy_eV_per_atom": -0.263, "structure_is_from": "the Materials Project"}], "energy_above_that_mixture_meV_per_atom": 23}, "structure": {"cell": {"a": 2.972, "c": 12.595}, "sites": [["Ti", "1a", 0, 0, 0], ["Ti", "2g", 0, 0, 0.3484], ["Au", "1d", 0.5, 0.5, 0.5], ["In", "2h", 0.5, 0.5, 0.1737]], "relaxed_in": "r²SCAN", "before_relaxation": {"source": "a calculated one from the Alexandria database", "space_group": "P4/mmm", "cell": {"a": 2.989, "c": 12.394}, "sites": [["Ti", "1a", 0, 0, 0], ["Ti", "2g", 0, 0, 0.3457], ["Au", "1d", 0.5, 0.5, 0.5], ["In", "2h", 0.5, 0.5, 0.1729]]}}, "notes_on_the_results": {"notes": ["Its bands and formation energy have no values with spin–orbit coupling, since the further runs for that didn't find the crystal's magnetic state again. Those runs have no gap, with the coupling or without it."]}, "run_times": {"relaxation_and_ground_state": ["The learned potential PET-MAD, first guess at the structure, which DFT may not use (6 atoms): 19 s on 4 vCPUs (Intel Xeon).", "r²SCAN single point, 19 runs: from 7 s (6 atoms, 98 k-points, spin-polarised) to 4.4 min (6 atoms, 784 k-points, spin-polarised) on 4 vCPUs (AMD EPYC), summing to 12 min.", "r²SCAN single point (12 atoms, 392 k-points, spin-polarised): 17 s on 16 vCPUs (AMD EPYC).", "r²SCAN relaxation, 6 runs (spin-polarised): from 10 s (6 atoms, 324 k-points, 4 steps) to 32 s (6 atoms, 784 k-points, 10 steps) on 16 vCPUs (AMD EPYC), summing to 1.9 min.", "r²SCAN single point (24 atoms, 108 k-points, spin-polarised, light settings): 3.0 min on 16 vCPUs (AMD EPYC).", "r²SCAN single point with band energies (6 atoms, 784 k-points, bands at 207 k-points, spin-polarised): 21 s on 16 vCPUs (AMD EPYC).", "r²SCAN single point with density of states, 2 runs (6 atoms, 200 k-points, 1,600-point k-mesh for the density of states, spin-polarised): 21 to 28 s each on 4 vCPUs (AMD EPYC).", "r²SCAN+SOC single point with density of states (6 atoms, 200 k-points, 1,600-point k-mesh for the density of states): 21 s on 16 vCPUs (AMD EPYC).", "Together these used 2.4 vCPU-hours."]}}